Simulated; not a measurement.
{"formula": "CuInZrTeSe2", "space_group": "Cmcm", "property": "lattice thermal conductivity", "of": {"temperature_K": 300}, "method": {"name": "harmonic phonons by finite displacements in r²SCAN+rVV10", "program": "Our DFT code for the forces and phonopy 4.13 for the interpolation, with our own scripts for the force constants and sums", "known_error": "In our tests of r²SCAN, 11 of 136 crystals with a measured structure had an imaginary mode, and in 7 crystals whose lowest mode was at 20i to 73i cm⁻¹, VASP's lay within 9 cm⁻¹ of it."}, "notes": ["The electrons are smeared by 0.15 eV, which weakens any anomaly that comes from the Fermi surface.", "In a metal an imaginary mode can depend on the functional: in our test on a compound without moments, one of about 70i cm⁻¹ in r²SCAN was a real 75 in PBEsol.", "The k-points can move a metal's low modes far: in our tests a denser mesh raised one by half in one metal, and made a large imaginary one real in another.", "Wavevectors q are in the reciprocal axes of the conventional cell. After ≡ comes the shortest equivalent one.", "The values leave out spin–orbit coupling.", "The remaining notes are on the crystal's structure and ground state.", "r²SCAN+rVV10 puts Cu's and Ag's filled d levels too high, so such a compound's gap is typically 0.6 to 1.1 eV too narrow, and can close."], "values": {"conductivity_W_per_m_K": null}, "structure": {"cell": {"a": 3.884, "b": 14.663, "c": 10.498}, "sites": [["Cu", "4c", 0, 0.4676, 0.25], ["In", "4c", 0, 0.7722, 0.25], ["Zr", "4a", 0, 0, 0], ["Te", "4c", 0, 0.0849, 0.25], ["Se", "8f", 0, 0.3765, 0.0589]], "relaxed_in": "r²SCAN+rVV10", "starting_structure": "a calculated one from the Open Quantum Materials Database"}, "ground_state": {"method": "r²SCAN+rVV10", "program": "our DFT code", "energy_above_hull_meV_per_atom": 109, "magnetic_order": "none"}, "notes_on_the_results": {"notes": ["No conductivity was calculated, since the Boltzmann equation needs every phonon to be real.", "There are imaginary modes at 1 of the 6 wavevectors that were calculated. The lowest calculated mode is 20i cm⁻¹ at the zone-boundary point q = (1, 0, 0) ≡ (0, 1, 0). It has 26% of its kinetic energy on In, 23% on Se, 23% on Te and 23% on Zr, and moves the atoms mostly along c. So the crystal, as calculated, would probably distort at 0 K, unless zero-point motion prevents it. Heat can make such a structure stable, which harmonic phonons can't show.", "The remaining notes are on the crystal's structure and ground state.", "Spin–orbit coupling takes the ground state's density of states at the Fermi level from 0.03 to 0.05 per eV per atom."]}, "run_times": {"this_property": ["Our DFT code, r²SCAN+rVV10 single point, 72 runs: from 19 s (12 atoms, 256 k-points) to 4.2 min (24 atoms, 128 k-points) on 16 vCPUs, summing to 2.2 h.", "phonopy, phonon spectrum and thermal properties from given force constants (12 atoms): 1 s on 4 vCPUs (AMD EPYC).", "phonopy, phonon density of states from given force constants (12 atoms): 1 s on 4 vCPUs (AMD EPYC).", "Together these used 35 vCPU-hours."]}}